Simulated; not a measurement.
{"formula": "K2Cd(SeO3)2", "space_group": "R-3m", "property": "point defect", "of": {"defect": "interstitial O"}, "method": {"name": "HSE06 supercell at one k-point, with the atoms held where r²SCAN left them after a search in PBEsol, and corrected for its size", "program": "VASP 6.6.1, with our DFT code for the band gap and the permittivities, and pydefect 0.10.1 for the correction", "known_error": "This sort of defect wasn't checked systematically, but donors' levels deeper than 0.1 eV were 0.3 eV from measured ones on average, and anion vacancies' 0.5 eV; it binds localised holes less deeply than our study in r²SCAN, by up to 2 eV in the widest gaps."}, "notes": ["Charges from +2 to −2 were calculated, in a supercell of 66 atoms whose images lie 10.7 Å apart. There, at one mean-value k-point, away from Γ, VASP relaxed 16 defect structures with PBEsol, and then, with r²SCAN, the best at each charge that the defect held. A relaxation stops, often at its first step in the second functional, once it is predicted to gain under 4 meV more in the first or 8 meV in the second, and that gain is counted. One that runs out of steps may have up to 50 meV left. The size correction (after Kumagai and Oba) uses a static permittivity of 5.0 to 10.4 by axis.", "VASP then ran HSE06 on six of the defect's structures and on the perfect cell, with the atoms held. Those are the states that were stable in r²SCAN or might become so, and the hybrid hasn't tested any other charge. The valence-band top is the perfect cell's highest level, moved by r²SCAN's step from its k-point to the true top, and the gap of 5.5 eV is HSE06's by our DFT code.", "Each charge's spin was chosen at a k-point that splits degenerate levels, and in PBEsol unless another came close there, so a higher one may be the true one. Only its likeliest places were calculated, so a lower one may have been missed. Only the nearest neighbours are listed, so longer bonds may be left out.", "The remaining notes are on the crystal's structure and ground state.", "The gap in r²SCAN is typically 20 to 30% too narrow, by our tests."], "caution": "Some of these results are doubtful; see the notes after them.", "values": {"host_band_gap_eV": 5.47, "stable_charges": null, "transition_levels": [{"charges": "+2/0", "above_valence_band_eV": null, "below_conduction_band_eV": null}, {"charges": "0/-1", "above_valence_band_eV": 2.31, "below_conduction_band_eV": 3.16}, {"charges": "-1/-2", "above_valence_band_eV": 3.63, "below_conduction_band_eV": 1.84}]}, "structure": {"cell": {"a": 5.699, "c": 18.914}, "sites": [["K", "6c", 0, 0, 0.196], ["Cd", "3a", 0, 0, 0], ["Se", "6c", 0, 0, 0.3762], ["O", "18h", 0.1561, 0.8439, 0.5861]], "relaxed_in": "r²SCAN", "starting_structure": "a measured one from the Crystallography Open Database"}, "ground_state": {"method": "r²SCAN", "program": "our DFT code", "energy_above_hull_meV_per_atom": 0, "magnetic_order": "none"}, "notes_on_the_results": {"notes": ["The study in r²SCAN has these doubts. At a charge of +2, but for the move of the valence-band top to HSE06's, holes are bound hardly more deeply than in the perfect crystal, if at all, and may lie on the host. So that charge isn't counted. By this method a hole also traps itself in the perfect crystal, by 0.87 eV, so no more than the rest of its depth binds it to the defect. Whether a charge more positive than +1 is stable isn't known, since that turns on an energy that this method can't give. The hybrid ran only on its structures, so a level beside a charge of +2 isn't settled here either.", "As the Fermi level rises through the gap, the defect's charge seems to go from +2 to 0, then −1, then −2. (+2/0) isn't settled, and came out 0.61 eV above the valence-band top and 4.86 eV below the conduction-band bottom. It takes more than one electron at once, but there the charge +1 lies 0.01 eV higher, so near that a negative U isn't shown. (0/−1) lies 2.31 eV above the valence-band top and 3.16 eV below the conduction-band bottom. (−1/−2) lies 3.63 eV above the valence-band top and 1.84 eV below the conduction-band bottom.", "Counting from the valence-band top, the study from r²SCAN's energies, in the same gap, has (+2/+1) at 0.32 eV; (+1/0) at 0.77 eV; (0/−1) unsettled at 1.78 eV; (−1/−2) at 3.91 eV. That study's energy at a charge of −1 isn't plain r²SCAN's, whose self-interaction tends to spread a carrier. The trapped hole's energy is taken from its orbital, as calculated in the same structure without that carrier. Not all of that study's levels are settled.", "At a charge of −2, it has 2 Se at 2.07 Å, 1 Cd at 2.19 Å and 2 K at 2.77 to 2.87 Å. At a charge of −1, with one unpaired electron and 86% of the atoms' spin on two O and one Se, it has 1 Se at 1.79 Å and 1 Cd at 2.23 Å, and one O atom has moved 0.8 Å away from it. At a charge of 0, it has 1 O at 1.46 Å. At a charge of +2, it has 1 O at 1.42 Å, and one O atom has moved 1.4 Å off its site.", "At a charge of +1, HSE06 leaves a force of 1.7 eV/Å, net of any in the perfect cell, on an atom of a localised state that misses being stable by 0.01 eV, so that state might gain up to some tenths of an eV by relaxing. With self-interaction taken out, the study in r²SCAN traps a hole 3.91 eV from the valence-band top, at a charge of −1. Methods can differ by half an eV or more on such a carrier, even on one structure.", "HSE06 often makes so wide a gap too narrow, by a few tenths of an eV or, in the widest, by over 2 eV, so levels may lie further from one edge or both than is given, and one just inside the true gap may be missed."]}, "run_times": {"this_property": ["Our DFT code, r²SCAN single point (11 atoms, 4×4×4 k-mesh): 6 s on 4 vCPUs (Intel Xeon).", "Our DFT code, HSE06 single point with band energies (11 atoms, 36 k-points, bands at 3 k-points): 32 s on 16 vCPUs (Intel Xeon).", "Our DFT code, r²SCAN single point with band energies (11 atoms, 100 k-points, bands at 4 k-points): 9 s on 4 vCPUs (Intel Xeon).", "Our DFT code, r²SCAN DFPT Γ-point phonons, permittivity and Born charges with their ground state (11 atoms, 4×4×4 k-mesh, further k-points of its own for the field's response): 27 s on 16 vCPUs (Intel Xeon).", "pydefect, finite-size charge corrections, 27 runs: 2 to 4 s each on 4 vCPUs, summing to 68 s.", "Its runs, timed or not, include those on the perfect crystal, and the semilocal search for the defect's structures."]}}